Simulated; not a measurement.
{"formula": "Ni3Sb2", "space_group": "Ibam", "property": "relaxed structure and formation energy", "method": {"name": "r²SCAN", "program": "dft", "known_error": "On compounds other than oxides and halides in our tests, it missed measured formation enthalpies by 0.06 eV per atom and volumes by 1.6% on average. Its competing phases and elements may have used any of our builds. Put on one zero, their energies agreed within 0.13 meV per atom in nine of ten, but about one magnetic run in fifty ended in another state."}, "notes": ["A learned potential took the relaxation's first steps, and DFT finished it. No distortion of lower symmetry was looked for, except any that an order of spins or orbitals brings, so the crystal may be unstable against one.", "The values with spin–orbit coupling rest on a further run, with no atom moved. All the others leave it out.", "The hull is built from a list of measured and predicted phases of these elements, in the same method. Most of those were relaxed by a learned potential and then loosely by DFT, which in a few left the potential's cell as it was.", "In our tests the cohesive energies of 22 transition metals missed by 0.4 eV per atom on average, and a compound carries its elements' errors in proportion.", "The states at the Fermi level are averaged over about 0.1 eV.", "A label such as Ni1 counts that element's sites, in the structure's order.", "The formation energy is relative to ferromagnetic fcc Ni and rhombohedral Sb."], "structure": {"cell": {"a": 6.136, "b": 10.391, "c": 4.934}, "sites": [["Ni", "4a", 0, 0, 0.25], ["Ni", "8j", 0.1426, 0.4026, 0], ["Sb", "8j", 0.2442, 0.1521, 0]], "relaxed_in": "r²SCAN", "before_relaxation": {"source": "a guess, made by putting other elements into another crystal's structure, and relaxing or resizing it with learned potentials", "space_group": "Ibam", "cell": {"a": 6.091, "b": 10.399, "c": 4.948}, "sites": [["Ni", "4a", 0, 0, 0.25], ["Ni", "8j", 0.1441, 0.4027, 0], ["Sb", "8j", 0.244, 0.1529, 0]]}}, "values": {"formation_energy_eV_per_atom": -0.12, "energy_above_hull_meV_per_atom": 84, "cohesive_energy_eV_per_atom": 3.93, "band_gap_eV": 0.0, "states_at_fermi_level_per_eV_per_atom": 0.42, "unenhanced_sommerfeld_coefficient_mJ_per_K2_per_mol_of_atoms": 0.99, "density_g_per_cm3": 8.86, "volume_Å3_per_atom": 15.73, "magnetic_order": "none", "formation_energy_with_spin_orbit_eV_per_atom": -0.116, "band_gap_with_spin_orbit_eV": 0.0, "states_at_fermi_level_with_spin_orbit_per_eV_per_atom": 0.42, "dimensions_of_bonding": 3, "is_polar": false, "nearest_neighbours_Å": {"Ni–Ni": 2.47, "Ni–Sb": 2.5}, "neighbours": {"Ni1": "6 Ni (2 at 2.47 and 4 at 2.71 Å) and 4 Sb at 2.50 Å", "Ni2": "5 Sb (1 at 2.51, 2 at 2.63 and 2 at 2.68 Å) and 5 Ni (1 at 2.68, 2 at 2.71 and 2 at 3.02 Å)", "Sb": "7 Ni at 2.50 to 2.68 Å and 2 Sb at 3.20 Å"}, "lowest_mixture_of_other_formulas": [{"formula": "NiSb", "space_group": "P6_3/mmc", "share_of_atoms": 0.8, "formation_energy_eV_per_atom": -0.255, "structure_is_from": "the Materials Project"}, {"formula": "Ni", "share_of_atoms": 0.2}], "energy_above_that_mixture_meV_per_atom": 84}, "notes_on_the_results": {"notes": ["Another structure of this formula, one from Alexandria in space group C2/c, is level with the crystal, and has nearly the same volume.", "The relaxed crystal is itself among the listed phases, one built by analogy with a form of Pt₃Sb₂.", "No lower state came from starting with parallel spins."]}, "run_times": {"relaxation_and_ground_state": ["The learned potential PET-OMat, first guess at the structure, which DFT may not use (10 atoms): 6 s on 4 vCPUs (AMD EPYC).", "r²SCAN single point, 5 runs (10 atoms): from 13 s (240 k-points, light settings) to 42 s (600 k-points) on 4 vCPUs (Intel Xeon), summing to 2.2 min.", "r²SCAN relaxation (10 atoms, 240 k-points, 5 steps): 13 s on 16 vCPUs (Intel Xeon).", "r²SCAN single point with band energies (10 atoms, 300 k-points, bands at 210 k-points): 22 s on 16 vCPUs (Intel Xeon).", "r²SCAN single point with density of states (10 atoms, 135 k-points, 1,080-point k-mesh for the density of states): 11 s on 16 vCPUs (AMD EPYC).", "r²SCAN+SOC single point with density of states (10 atoms, 135 k-points, 1,080-point k-mesh for the density of states): 22 s on 16 vCPUs (AMD EPYC).", "Together these used 27 vCPU-minutes."]}}